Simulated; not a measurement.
{"formula": "Cs2NbI4Br2", "space_group": "I4/mmm", "property": "effective masses", "method": {"name": "r²SCAN+rVV10 without spin–orbit coupling or phonons, as the bare bands' conductivity masses, averaged over each edge's carriers at 300 K", "program": "The DFT code and BoltzTraP2 26.3.1", "known_error": "We have no test on magnets or on bands as narrow as its holes', whose masses depend strongly on the functional, and whose real carriers often hop as small polarons."}, "notes": ["A carrier's mass is the harmonic mean over directions.", "The distance to the next band is the least at one k-point, among the states within 0.1 eV of the edge.", "The masses are averaged over magnetic domains.", "Spin–orbit coupling on its heavy atoms can change the masses markedly.", "The moments are held in their order, which a real crystal may have lost at 300 K. Another order, even of nearly the same energy, can halve or double a heavy mass.", "The remaining notes are on the crystal's structure and ground state.", "Without a U, the gap in r²SCAN+rVV10 of a compound with moments on an open d shell can be several times too narrow.", "r²SCAN+rVV10 can choose the wrong magnetic order, or give one to a crystal that really has none."], "caution": "Some of these results are doubtful; see the notes after them.", "values": {"electron_mass_mₑ": 1.7, "electron_masses_by_direction_mₑ": {"in the ab plane": 2.0, "along c": 1.3}, "electron_density_of_states_mass_mₑ": 2.4, "effective_density_of_conduction_states_at_300_K_per_cm3": 9.4e+19, "distance_to_the_next_conduction_band_of_its_spin_eV": 0.07, "hole_mass_mₑ": 6.5, "hole_masses_by_direction_mₑ": {"in the ab plane": 4.9, "along c": 20}, "hole_density_of_states_mass_mₑ": 5.1, "effective_density_of_valence_states_at_300_K_per_cm3": 2.9e+20, "distance_to_the_next_valence_band_of_its_spin_eV": 0.68}, "structure": {"cell": {"a": 8.252, "c": 10.537}, "sites": [["Cs", "4d", 0, 0.5, 0.25], ["Nb", "2a", 0, 0, 0], ["I", "8h", 0.2436, 0.2436, 0], ["Br", "4e", 0, 0, 0.24]], "relaxed_in": "r²SCAN+rVV10", "starting_structure": "a calculated one, made by putting other elements into a structure from the Materials Project or the Crystallography Open Database and relaxing it with the learned potential PET-OMat"}, "ground_state": {"method": "r²SCAN+rVV10", "program": "dft", "energy_above_hull_meV_per_atom": 0, "magnetic_order": "antiferromagnetic"}, "notes_on_the_results": {"notes": ["The gap of these bands, 0.47 eV, is well under HSE06's, 1.44, so their edges may be other states than the real ones, or have other shapes.", "The magnetic cell is twice as large as the crystal's primitive cell. That folds the bands, so the next band can be the same one, brought from another wavevector."]}, "run_times": {"this_property": ["r²SCAN+rVV10 single point with band energies, 5 runs (18 atoms, 64 k-points, spin-polarised): from 31 s (bands at 18 k-points) to 3.8 min (bands at 320 k-points) on 16 vCPUs, summing to 8.5 min.", "BoltzTraP2, band interpolation and Boltzmann transport (18 atoms, 8 bands, 232 irreducible k-points): 3 s on 4 vCPUs (AMD EPYC).", "Together these used 2.3 vCPU-hours."]}}